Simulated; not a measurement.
{"property": "migration barrier of a dopant or an impurity", "host": "LaAlO3", "host_structure": "rhombohedral", "guest": "Cr", "defect": "interstitial Cr", "charge": 2, "unpaired_electrons": 4, "choice_of_charge": "A rough first look in r²SCAN tried the charges +3, +2, +1 and 0. This one was taken as the lowest of those over part of the gap. It needn't be the stable one at a given Fermi level.", "definition": "The highest point of the lowest path that was found on which the guest can travel without end in at least one direction, counted from the defect's lowest form (a form is a relaxed local minimum), at a fixed charge and spin. As for diffusion in equilibrium, the path needn't pass through that form, though a guest that starts there has to get out of it first. The guest may take a host atom's site while that atom stays beside it (within 3.3 Å for the lowest form, unless the path has a lower one, and about 4.7 Å on the way, or 0.3 Å more in the larger cell). It leaves out the energy to form the defect, and any trapping at others.", "method": "Plane-wave PAW DFT in our DFT code, on the host's r²SCAN lattice, with the supercell fixed and all atoms free. Forms were relaxed from many starts and joined by climbing-image elastic bands, in r²SCAN at 420 eV, in 80 sites with one mean-value k-point. The search then went on from its low forms and hops in 270 sites with the Γ point. In all it took 247 relaxations and 202 bands in r²SCAN. r²SCAN's barrier is from single points on the deciding structures, at 520 eV with one mean-value k-point. HSE06's adds to each of those the change from r²SCAN to HSE06 in the 80-site cell, where both relaxed the forms and the bands. HSE06 had no search of its own. The number of unpaired electrons was held, and a path on which it changes could be lower. A charged cell has a uniform background, and no correction, which would nearly cancel in a barrier. There is no zero-point, thermal, spin–orbit or added dispersion term.", "known_errors": "Against measured barriers of interstitials, r²SCAN missed 13 in covalent semiconductors, mostly silicon, by 0.11 eV on average (at worst 0.75 too low); 5 of H, Li and He in TiO₂, SnO₂ and In₂O₃ by 0.42 eV on average (at worst 1.15 too low); and 10 loosely measured ones, most in nitrides, by 0.43 eV on average (at worst 1.15 too low). HSE06 did about as well. None was of a halogen or in HfO₂, ZrO₂ or Al₂O₃, and a measured barrier can include trapping or be along a harder direction. The search can miss a lower form or path. A second one, with other random starts and twice the effort, moved 3 of 97 barriers by over 0.1 eV. VASP, on the same structures, came within 0.02 eV of 18 r²SCAN barriers of closed-shell defects in hosts with a gap, on average, and 0.11 at worst.", "migration_barrier_eV": {"r2SCAN": 1.91, "HSE06": 1.89}, "r2SCAN_barrier_is_for_travel": "in all three dimensions, to within about 0.05 eV", "directions": {"about": "These are r²SCAN's as relaxed, and those by extent count from form A. Directions and planes are in the conventional cell, and stand for their equivalents, which together may span more dimensions than one path does. All but the lowest had a lighter search, and so are upper bounds.", "r2SCAN_barriers_by_extent_of_travel_eV": {"along [1 2 -1]": 1.89, "in all three dimensions": 1.89}}, "path": {"about": "Structures and energies here are r²SCAN's as relaxed, before the final single points, and energies count from form A. A letter stands for all of a form's copies by symmetry, and a hop may be taken either way. Up to five of the lowest forms are listed, with those on the path. Other atoms than those named may lie well off their sites.", "forms": {"A": {"r2SCAN_energy_eV": 0.0, "is": "Cr between the sites. Nearest to the guest are 4 O at 1.91 to 1.92 Å."}, "B": {"r2SCAN_energy_eV": 1.82, "is": "Cr between the sites. Nearest to the guest are 5 O at 1.88 to 2.11 Å and 1 La at 2.30 Å."}, "C": {"r2SCAN_energy_eV": 1.85, "is": "Cr between the sites. Nearest to the guest are 4 O at 1.84 to 2.00 Å."}, "D": {"r2SCAN_energy_eV": 1.91, "is": "Cr between the sites. Nearest to the guest are 4 O at 1.84 to 2.00 Å."}, "E": {"r2SCAN_energy_eV": 1.92, "is": "Cr between the sites. Nearest to the guest are 4 O at 1.84 to 2.00 Å."}}, "hops": [{"hop": 1, "between": ["A", "B"], "largest_moves": "Cr by 1.1 Å", "r2SCAN_energies_along_it_eV": [0.0, 0.13, 1.36, 1.88, 1.82]}, {"hop": 2, "between": ["B", "B"], "largest_moves": "La by 0.6 Å and Cr by 0.5 Å", "r2SCAN_energies_along_it_eV": [1.82, 1.86, 1.89, 1.86, 1.82], "is_the_highest": true}], "a_sequence_of_hops_that_repeats": [1, 2, 1], "at_the_highest_saddle": "Nearest to the guest are 5 O at 1.87 to 2.03 Å and 1 La at 2.28 Å."}, "other_spins_with_energies_over_this_lowest_form": [{"unpaired_electrons": 2, "lowest_form_eV": {"r2SCAN_in_the_smaller_cell": 0.86}, "top_of_its_path_eV": {"r2SCAN_in_the_smaller_cell": 2.18}}], "r2SCAN_as_relaxed_by_sites_in_the_supercell_eV": {"80": 2.12, "270": 1.89, "80, for the larger cell's form and saddle": 2.12}, "structures": {"about": "The cells are the host's r²SCAN ones. The atoms are those within 4.5 Å of the guest, in Å from it, as r²SCAN relaxed them. The saddle needn't lie beside the lowest form.", "space_group": "R-3c (167)", "conventional_cell_ang": [[5.368, 0.0, 0.0], [-2.684, 4.649, 0.0], [0.0, 0.0, 13.11]], "supercell_ang": [[-8.052, -4.649, 13.11], [-8.052, 4.649, -13.11], [0.0, -9.297, -13.11]], "lowest_form": ["Cr 0.00 0.00 0.00", "O 0.10 1.50 1.18", "O -0.10 -1.50 -1.18", "O -1.45 -0.73 1.02", "O 1.45 0.73 -1.02", "La 1.75 -1.04 1.43", "La -1.75 1.03 -1.43", "Al 1.37 -0.79 -2.24", "Al -1.37 0.79 2.24", "Al 1.37 2.38 0.00", "Al -1.38 -2.38 0.00", "O -0.12 2.94 -1.11", "O 0.12 -2.94 1.11", "O -0.06 -0.18 3.28", "O 0.06 0.18 -3.28", "O -2.60 1.71 1.06", "O 2.60 -1.71 -1.06", "O -2.79 -1.68 -1.10", "O 2.79 1.68 1.10", "O -1.22 2.27 3.34", "O 1.23 -2.28 -3.34", "O 1.24 3.91 1.03", "O -1.24 -3.91 -1.03", "O -2.77 0.07 3.21", "O 2.77 -0.07 -3.21", "O 2.67 0.07 3.29", "O -2.67 -0.07 -3.30", "O -2.58 -3.16 1.16", "O 4.04 -0.75 1.06", "O 2.58 3.16 -1.16", "O -4.04 0.75 -1.07", "La -1.34 -2.34 3.30", "La 1.34 2.34 -3.30", "La 1.35 -3.89 -1.09", "La -1.35 3.89 1.09", "La 1.36 2.33 3.31", "La -1.36 -2.33 -3.31", "La 4.06 0.77 -1.09", "La -4.06 -0.77 1.09", "O 1.51 -2.40 3.38", "O -1.51 2.40 -3.38", "O -2.83 3.18 -1.20", "O 2.83 -3.18 1.20"], "highest_saddle": ["Cr 0.00 0.00 0.00", "O -1.87 0.00 0.00", "O 0.08 -2.01 0.13", "O 0.08 2.01 -0.13", "O 0.05 -0.52 -1.96", "O 0.05 0.52 1.96", "La 2.28 0.00 0.00", "Al -1.38 1.67 1.18", "Al -1.38 -1.67 -1.18", "La -1.30 1.62 -2.27", "La -1.30 -1.62 2.27", "O 1.79 1.56 -2.20", "O 1.79 -1.56 2.20", "Al 1.51 -0.04 3.25", "Al 1.51 0.04 -3.25", "Al 1.51 3.05 -1.11", "Al 1.51 -3.05 1.11", "O -2.57 -2.57 -0.12", "O -2.57 2.57 0.12", "O -2.61 -1.00 -2.34", "O -2.61 1.00 2.34", "O 2.89 0.89 2.22", "O 2.89 -0.89 -2.22", "O 2.93 2.40 0.06", "O 2.93 -2.40 -0.06", "O -0.94 3.11 2.19", "O -0.94 -3.11 -2.19", "La 1.53 3.11 2.20", "La 1.53 -3.11 -2.20", "La -4.11 0.00 0.00", "O 0.13 -3.72 2.24", "O 0.13 3.72 -2.24", "O 0.17 0.91 -4.27", "O 0.17 -0.91 4.28", "O 4.43 0.00 0.00"]}, "warnings_in_any_run_including_those_set_aside": {"cutoff_below_recommended": "The cutoff of 420 eV is below the recommended 500 eV.", "changed_orbitals": "An atom's p, d or f electrons moved to other orbitals or atoms between two SCF runs.", "changed_spin": "The magnetic moment of an atom or the cell changed by 0.5 Bohr magnetons between two SCF runs.", "neb_electronic_states": "The barrier may be based on energies from two different electronic states.", "neb_end_point": "The last end point is at least 0.043 eV higher than another geometry on the same side of the energy maximum, so the barrier from this end point is underestimated.", "barrier_in_doubt": "The path is highest at an end point, so it has no barrier, to the accuracy of force_tolerance."}, "run_times": ["a first look at one charge, with several r²SCAN relaxations side by side, in our DFT code (81 atoms): 592 s on 16 vCPUs (AMD EPYC).", "a stretch of the search, which is many r²SCAN relaxations and elastic bands, in our DFT code, 9 runs (81 to 271 atoms): 1,007 to 8,876 s each on 16 vCPUs (AMD EPYC).", "a stretch of the search, which is many r²SCAN relaxations and elastic bands, in our DFT code, 3 runs (81 to 271 atoms): 5,895 to 6,745 s each on 32 vCPUs (AMD EPYC).", "r²SCAN single point, in our DFT code, 8 runs (81 atoms): 14 to 33 s each on 16 vCPUs (AMD EPYC).", "r²SCAN single point, at the higher cutoff and on the finer mesh, in our DFT code, 5 runs (271 atoms): 163 to 224 s each on 16 vCPUs (AMD EPYC).", "relaxations in r²SCAN and then in HSE06, in our DFT code (81 atoms): 176 s on 16 vCPUs (AMD EPYC).", "elastic bands in r²SCAN and then in HSE06, with their ends' relaxations, in our DFT code, 4 runs (81 atoms): 827 to 1,765 s each on 16 vCPUs (AMD EPYC).", "HSE06 single point, in our DFT code (81 atoms): 84 s on 16 vCPUs (AMD EPYC)."]}